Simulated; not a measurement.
{"formula": "Y4Ir2Zn", "space_group": "R-3m", "property": "electric field gradients and quadrupole couplings", "method": {"name": "r²SCAN", "program": "dft", "known_error": "These runs use's own PAW data, which differ from the ground state's."}, "notes": ["The gradients are for atoms at rest. Vzz is the tensor's principal value of largest size. A coupling is the size of eQVzz/h, for the isotope's tabulated quadrupole moment Q (Stone, IAEA, INDC(NDS)-0833, 2021). A site's number counts its element's sites in the structure's order.", "Spin–orbit coupling is left out, which can move the gradients at and beside Ir. In our tests it moved some heavy elements' by next to nothing, and Bi's in Bi₂Se₃ by over half."], "caution": "Some of these results are doubtful; see the notes after them.", "structure": {"cell": {"a": 4.867, "c": 23.567}, "sites": [["Y", "6c", 0, 0, 0.1281], ["Y", "6c", 0, 0, 0.3789], ["Ir", "6c", 0, 0, 0.2517], ["Zn", "3a", 0, 0, 0]], "relaxed_in": "r²SCAN", "starting_structure": "a calculated one from the Alexandria database"}, "values": {"sites": {"Y1": {"Vzz_1e21_V_per_m2": -4.55, "asymmetry": 0.0}, "Y2": {"Vzz_1e21_V_per_m2": 4.14, "asymmetry": 0.0}, "Ir": {"Vzz_1e21_V_per_m2": 0.14, "asymmetry": 0.0, "Vzz_axis": "along c (towards a neighbouring Y)", "isotope": "191Ir", "quadrupole_coupling_size_MHz": 2.84, "highest_NQR_line_MHz": 1.42}, "Zn": {"Vzz_1e21_V_per_m2": -0.28, "asymmetry": 0.0, "isotope": "67Zn", "quadrupole_coupling_size_MHz": 0.823, "highest_NQR_line_MHz": 0.247}}}, "ground_state": {"method": "r²SCAN", "program": "dft", "energy_above_hull_meV_per_atom": 34, "magnetic_order": "none"}, "notes_on_the_results": {"notes": ["At Ir, a coarser mesh of k-points changes the gradient by 25%.", "By Löwdin's projections in the DFT code, Ir's d orbitals hold 8.17 electrons, and dxy + dx²−y² − (dxz + dyz)/2 − dz² is +0.01, with z along the axis of Vzz. These counts move charge from anions to cations, so they compare only between sites with like neighbours, and to about 0.03 electron. A positive imbalance makes Vzz more positive, but uneven p orbitals, which aren't counted, often outweigh it.", "The gradient at Ir is less sure than the known error says.", "At Y1, Y2 and Zn, a coarser mesh of k-points may change the gradient by up to a quarter, or by 0.04 × 10²¹ V/m² where it is small."]}, "run_times": {"this_property": ["r²SCAN single point with electric field gradients (7 atoms, 2,916 k-points): 2.1 min on 4 vCPUs (Intel Xeon).", "r²SCAN single point with electric field gradients on a coarser k-mesh as a check (7 atoms, 1,323 k-points): 75 s on 4 vCPUs (Intel Xeon).", "r²SCAN single point (7 atoms, 500 k-points): 14 s on 4 vCPUs (AMD EPYC).", "Together these used 14 vCPU-minutes."]}}